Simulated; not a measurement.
{"formula": "PrMn2", "space_group": "P6_3/mmc", "property": "relaxed structure and formation energy", "method": {"name": "r²SCAN", "program": "our DFT code", "known_error": "On magnetic metals in our tests, it missed measured formation enthalpies by 0.08 eV per atom and volumes by 2% on average. Its competing phases and elements may have used any of our builds. Put on one zero, their energies agreed within 0.13 meV per atom in nine of ten, but about one magnetic run in fifty ended in another state."}, "notes": ["A learned potential took the relaxation's first steps, and DFT finished it. No distortion of lower symmetry was looked for, except any that an order of spins or orbitals brings, so the crystal may be unstable against one.", "The hull is built from a list of measured and predicted phases of these elements, in the same method. Most of those were relaxed by a learned potential and then loosely by DFT, which in a few left the potential's cell as it was.", "The states at the Fermi level are averaged over about 0.1 eV.", "A label such as Mn1 counts that element's sites, in the structure's order.", "Pr is calculated as trivalent, with its 4f electrons held in the core, so their moment and levels are left out. Its PAW file is pslibrary's, regenerated with an added f projector that was set by agreement with VASP.", "Holding 4f in the core leaves false steps in formation energy from one lanthanide to the next. The energy above the hull mostly cancels these steps. A frozen 4f shell overstates the lanthanides' contraction.", "A non-collinear magnetic order, of which none was calculated, may be lower.", "r²SCAN can give a metal moments that are too large, or that the real one lacks, and can choose the wrong order.", "r²SCAN's large moments on Mn made several metals' volumes over 5% too large in our tests."], "caution": "Some of these results are doubtful; see the notes after them.", "structure": {"cell": {"a": 5.704, "c": 9.28}, "sites": [["Pr", "4f", "1/3", "2/3", 0.0646], ["Mn", "2a", 0, 0, 0], ["Mn", "6h", 0.8359, 0.6718, 0.25]], "relaxed_in": "r²SCAN", "before_relaxation": {"source": "a calculated one from the Materials Project", "space_group": "P6_3/mmc", "cell": {"a": 5.556, "c": 8.407}, "sites": [["Pr", "4f", "1/3", "2/3", 0.0573], ["Mn", "2a", 0, 0, 0], ["Mn", "6h", 0.839, 0.678, 0.25]]}}, "values": {"formation_energy_eV_per_atom": 0.018, "energy_above_hull_meV_per_atom": 38, "band_gap_eV": 0.0, "states_at_fermi_level_per_eV_per_atom": 0.63, "unenhanced_sommerfeld_coefficient_mJ_per_K2_per_mol_of_atoms": 1.5, "density_g_per_cm3": 6.37, "volume_Å3_per_atom": 21.79, "magnetic_order_without_4f_moments": "ferrimagnetic", "kind_of_order_is_decided_in_this_method": false, "net_moment_without_4f_moments_μB_per_formula_unit": 0.09, "dimensions_of_bonding": 3, "is_polar": false, "nearest_neighbours_Å": {"Mn–Mn": 2.81, "Pr–Mn": 3.33}, "neighbours": {"Pr": "12 Mn (6 at 3.33, 3 at 3.35 and 3 at 3.36 Å) and 4 Pr (1 at 3.44 and 3 at 3.50 Å)", "Mn1": "6 Mn at 2.83 Å and 6 Pr at 3.35 Å [icosahedron]", "Mn2": "6 Mn (2 at 2.81, 2 at 2.83 and 2 at 2.90 Å) and 6 Pr (4 at 3.33 and 2 at 3.36 Å) [icosahedron]"}, "lowest_mixture_of_other_formulas": [{"formula": "PrMn5", "space_group": "Amm2", "share_of_atoms": 0.8, "formation_energy_eV_per_atom": -0.025, "structure_is_by_analogy": true}, {"formula": "Pr", "share_of_atoms": 0.2}], "energy_above_that_mixture_meV_per_atom": 38}, "notes_on_the_results": {"notes": ["Another order lies about as low in the rougher runs, and the net moment is small, so the kind of order isn't decided.", "The formation energy is relative to double hcp Pr and antiferromagnetic δ-Mn (lower in r²SCAN than its usual form).", "Another structure of this formula, one from the Materials Project in space group Cmcm, lies 1 meV per atom above the crystal, which counts as a tie, and has nearly the same volume.", "In its magnetic order, a distortion strains the crystal by up to 1.5% and shifts atoms by up to 0.09 Å, which is averaged out in the structure that is given."]}, "run_times": {"relaxation_and_ground_state": ["The learned potential PET-OMat, first guess at the structure, which DFT may not use (12 atoms): 11 s on 4 vCPUs (AMD EPYC).", "Our DFT code, r²SCAN single point, 7 runs (12 atoms, spin-polarised): from 11 s (48 k-points) to 40 s (245 k-points, light settings) on 4 vCPUs (AMD EPYC), summing to 3.0 min.", "Our DFT code, r²SCAN single point, 30 runs (spin-polarised): from 9 s to 39 s (both of those: 12 atoms, 245 k-points, light settings) on 16 vCPUs, summing to 10 min.", "Our DFT code, r²SCAN relaxation, 6 runs (spin-polarised): from 13 s (12 atoms, 196 k-points, 3 steps) to 45 s (12 atoms, 196 k-points, 6 steps) on 16 vCPUs (AMD EPYC), summing to 3.3 min.", "Our DFT code, r²SCAN single point, 3 runs (12 atoms, spin-polarised, light settings): from 43 s to 48 s (both of those: 245 k-points) on 4 vCPUs (AMD EPYC), summing to 2.3 min.", "Our DFT code, r²SCAN single point with band energies (12 atoms, 400 k-points, bands at 148 k-points, spin-polarised): 69 s on 16 vCPUs (AMD EPYC).", "Together these used 4.2 vCPU-hours."]}}